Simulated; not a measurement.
{"formula": "CaNb(BO3)2", "space_group": "R-3", "property": "band gap and magnetic moments under pressure", "method": {"name": "r²SCAN, from cells of slightly less and more volume with the shape and atoms relaxed, at 0 K", "program": "dft", "known_error": "In our tests of r²SCAN on nine mostly stiff crystals without moments, the gap's dE/d ln V was on average 1.0 eV from the measured one and its dE/dP 7 meV per GPa, though a soft crystal's error per GPa can be many times that, and those tests say nothing of a magnet's slopes."}, "notes": ["The remaining notes are on the crystal's structure and ground state.", "r²SCAN can choose the wrong magnetic order, or give one to a crystal that really has none."], "caution": "Some of these results are doubtful; see the notes after them.", "structure": {"cell": {"a": 4.891, "c": 16.04}, "sites": [["Ca", "3a", 0, 0, 0], ["Nb", "3b", 0, 0, 0.5], ["B", "6c", 0, 0, 0.2421], ["O", "18f", 0.0348, 0.2971, 0.2431]], "relaxed_in": "r²SCAN", "starting_structure": "a calculated one from the Open Quantum Materials Database"}, "values": {"gap_slope_with_pressure_meV_per_GPa": -4.3, "gap_slope_with_log_volume_eV": 0.51, "least_direct_gap_slope_with_log_volume_eV": 0.52, "log_moment_slope_with_log_volume": 0.15, "hydrostatic_bulk_modulus_GPa": 119}, "ground_state": {"method": "r²SCAN", "program": "dft", "energy_above_hull_meV_per_atom": 64, "band_gap_eV": 0.69, "magnetic_order": "ferromagnetic", "kind_of_order_is_decided_in_this_method": false}, "notes_on_the_results": {"notes": ["With 2% less and more volume (steps of 0.02 in ln V), and the shape and atoms relaxed, in the same magnetic order, the pressure changes by +2.51 and −2.26 GPa, which is a bulk modulus of 119 GPa. Each 1% of volume changes a by 0.18% and c by 0.63%.", "The r²SCAN gap changes by −12 meV when squeezed and by +8 meV when stretched, so dE/d ln V is 0.51 eV and dE/dP is −4.3 meV per GPa.", "The least direct gap changes by −10 meV when squeezed and by +11 meV when stretched, so its dE/d ln V is 0.52 eV and its dE/dP is −4.3 meV per GPa.", "The integral of the spin density's size, which is 0.11 μB per atom, changes by −0.30% when squeezed and by +0.31% when stretched, so d ln m/d ln V is 0.15. The net moment doesn't change.", "A slope of under 1 eV in the volume is within the method's error, so even its sign is unsure.", "The remaining notes are on the crystal's structure and ground state.", "The magnetic order is undecided, since the lowest states are too close to rank with confidence.", "A distortion to a lower symmetry strains the crystal by up to 1.9% and shifts atoms by up to 0.03 Å, which is averaged out in the structure that is given.", "Without a U, the gap in r²SCAN of a compound with moments on an open d shell can be several times too narrow."]}, "run_times": {"this_property": ["r²SCAN relaxation in a fixed cell, 9 runs (10 atoms, 378 k-points, spin-polarised): from 20 s (1 step) to 46 s (6 steps) on 16 vCPUs (AMD EPYC), summing to 5.2 min.", "r²SCAN single point with band energies, 3 runs (10 atoms, 378 k-points, spin-polarised): from 17 s to 19 s (both of those: bands at 134 k-points) on 16 vCPUs (AMD EPYC), summing to 55 s.", "Together these used 97 vCPU-minutes."]}}